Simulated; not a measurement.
{"series": "The ions of Hf(NH2)X2, in the gas", "what_changes": "the ligand X", "about": "These values are gathered from the members' own records, and the series may have further members that aren't given here. A pair of members is compared in the methods that have both. The methods disagree on it if two put it in opposite orders, each by more than any stated margin, and it's otherwise too close to tell if one is within that margin. Signs are counted likewise. A percentage is null where the mean size is within the margin. Agreement between methods doesn't show that they're right.", "quantities": [{"quantity": "the vertical ionisation energy, in eV", "methods_and_checks": ["Single points in PySCF, in a triple-zeta basis with diffuse functions (quadruple zeta for CCSD(T)), on ωB97X-D3(BJ) structures, with a shared spin–orbit shift and, unless the value is vertical, zero-point energy. A member may never have been made. The check that follows covers only the members that are marked as within it. On 24 measured vertical ionisation energies of transition metals' compounds (d⁰ and d¹⁰ halides and oxides, metallocenes and two carbonyls), ωB97M-V is off by a mean of 0.22 eV (2.3%), which passes the limit of 5% that was set beforehand, as do its trends."], "members": [{"member": "HfCp2(NH2) (X = Cp)", "ωB97M-V": 5.29, "PBE0-D3(BJ)": 5.34, "r²SCAN-D4": 5.43, "B2GP-PLYP-D3(BJ)": 5.27}, {"member": "HfF2(NH2) (X = F)", "ωB97M-V": 7.39, "PBE0-D3(BJ)": 7.48, "r²SCAN-D4": 7.52, "B2GP-PLYP-D3(BJ)": 7.41, "CCSD(T)": 7.38}, {"member": "HfCl2(NH2) (X = Cl)", "ωB97M-V": 7.3, "PBE0-D3(BJ)": 7.34, "r²SCAN-D4": 7.39, "B2GP-PLYP-D3(BJ)": 7.28, "CCSD(T)": 7.29}, {"member": "Hf(NH2)(NMe2)2 (X = NMe2, dimethylamido)", "ωB97M-V": 5.56, "PBE0-D3(BJ)": 5.59, "r²SCAN-D4": 5.66, "B2GP-PLYP-D3(BJ)": 5.51}], "agreement": {"margin": 0.05, "all methods": {"on_each_member's_sign": {"agree": 4, "disagree": 0}, "on_each_pair's_order": {"agree": 6, "disagree": 0}}, "PBE0-D3(BJ) against ωB97M-V": {"on_each_member's_sign": {"agree": 4, "disagree": 0}, "on_each_pair's_order": {"agree": 6, "disagree": 0}, "mean_difference": 0.0525, "mean_absolute_difference_as_percent_of_the_mean_size": 0.8, "mean_absolute_difference_in_changes_between_members_as_percent_of_their_mean_size": 2.4}, "r²SCAN-D4 against ωB97M-V": {"on_each_member's_sign": {"agree": 4, "disagree": 0}, "on_each_pair's_order": {"agree": 6, "disagree": 0}, "mean_difference": 0.115, "mean_absolute_difference_as_percent_of_the_mean_size": 1.8, "mean_absolute_difference_in_changes_between_members_as_percent_of_their_mean_size": 2.2}, "B2GP-PLYP-D3(BJ) against ωB97M-V": {"on_each_member's_sign": {"agree": 4, "disagree": 0}, "on_each_pair's_order": {"agree": 6, "disagree": 0}, "mean_difference": -0.0175, "mean_absolute_difference_as_percent_of_the_mean_size": 0.4, "mean_absolute_difference_in_changes_between_members_as_percent_of_their_mean_size": 2.6}, "CCSD(T) against ωB97M-V": {"on_each_member's_sign": {"agree": 2, "disagree": 0}, "on_each_pair's_order": {"agree": 1, "disagree": 0}, "mean_difference": -0.01, "mean_absolute_difference_as_percent_of_the_mean_size": 0.1, "mean_absolute_difference_in_changes_between_members_as_percent_of_their_mean_size": 0.0}}}, {"quantity": "the adiabatic ionisation energy, in eV", "methods_and_checks": ["Single points in PySCF, in a triple-zeta basis with diffuse functions (quadruple zeta for CCSD(T)), on ωB97X-D3(BJ) structures, with a shared spin–orbit shift and, unless the value is vertical, zero-point energy. A member may never have been made. Each ion has the lowest form that any start reached. Other isomers weren't searched for, and may lie lower. The check that follows covers only the members that are marked as within it. On 23 measured adiabatic ionisation energies of transition metals' compounds (small oxides, carbonyls, Cp compounds and three monofluorides), ωB97M-V is off by a mean of 0.22 eV (2.9%), which passes the limit of 5% that was set beforehand, as do its trends."], "members": [{"member": "HfCp2(NH2) (X = Cp)", "ωB97M-V": 5.27, "PBE0-D3(BJ)": 5.3, "r²SCAN-D4": 5.4, "B2GP-PLYP-D3(BJ)": 5.26}, {"member": "HfF2(NH2) (X = F)", "ωB97M-V": 7.14, "PBE0-D3(BJ)": 7.19, "r²SCAN-D4": 7.21, "B2GP-PLYP-D3(BJ)": 7.18, "CCSD(T)": 7.19}, {"member": "HfCl2(NH2) (X = Cl)", "ωB97M-V": 7.09, "PBE0-D3(BJ)": 7.08, "r²SCAN-D4": 7.12, "B2GP-PLYP-D3(BJ)": 7.08, "CCSD(T)": 7.12}, {"member": "Hf(NH2)(NMe2)2 (X = NMe2, dimethylamido)", "ωB97M-V": 5.41, "PBE0-D3(BJ)": 5.43, "r²SCAN-D4": 5.47, "B2GP-PLYP-D3(BJ)": 5.37}], "agreement": {"margin": 0.05, "all methods": {"on_each_member's_sign": {"agree": 4, "disagree": 0}, "on_each_pair's_order": {"agree": 5, "disagree": 0, "too_close_to_tell": 1}}, "PBE0-D3(BJ) against ωB97M-V": {"on_each_member's_sign": {"agree": 4, "disagree": 0}, "on_each_pair's_order": {"agree": 5, "disagree": 0, "too_close_to_tell": 1}, "mean_difference": 0.0225, "mean_absolute_difference_as_percent_of_the_mean_size": 0.4, "mean_absolute_difference_in_changes_between_members_as_percent_of_their_mean_size": 2.6}, "r²SCAN-D4 against ωB97M-V": {"on_each_member's_sign": {"agree": 4, "disagree": 0}, "on_each_pair's_order": {"agree": 5, "disagree": 0, "too_close_to_tell": 1}, "mean_difference": 0.0725, "mean_absolute_difference_as_percent_of_the_mean_size": 1.2, "mean_absolute_difference_in_changes_between_members_as_percent_of_their_mean_size": 4.3}, "B2GP-PLYP-D3(BJ) against ωB97M-V": {"on_each_member's_sign": {"agree": 4, "disagree": 0}, "on_each_pair's_order": {"agree": 5, "disagree": 0, "too_close_to_tell": 1}, "mean_difference": -0.005, "mean_absolute_difference_as_percent_of_the_mean_size": 0.4, "mean_absolute_difference_in_changes_between_members_as_percent_of_their_mean_size": 3.3}, "CCSD(T) against ωB97M-V": {"on_each_member's_sign": {"agree": 2, "disagree": 0}, "on_each_pair's_order": {"agree": 0, "disagree": 0, "too_close_to_tell": 1}, "mean_difference": 0.04, "mean_absolute_difference_as_percent_of_the_mean_size": 0.6, "mean_absolute_difference_in_changes_between_members_as_percent_of_their_mean_size": null}}}, {"quantity": "the adiabatic electron affinity, in eV", "methods_and_checks": ["Single points in PySCF, in a triple-zeta basis with diffuse functions (quadruple zeta for CCSD(T)), on ωB97X-D3(BJ) structures, with a shared spin–orbit shift and, unless the value is vertical, zero-point energy. A member may never have been made. Each ion has the lowest form that any start reached. Other isomers weren't searched for, and may lie lower. The check that follows covers only the members that are marked as within it. On 36 measured adiabatic electron affinities of transition metals' compounds (mostly oxides and carbonyls, with only two halides), ωB97M-V is off by a mean of 0.20 eV (9.8%), which passes the limit of 12% that was set beforehand, as do its trends."], "members": [{"member": "HfCp2(NH2) (X = Cp)", "note": "The lowest form found of HfCp2(NH2)⁻ doesn't hold its electron in ωB97M-V."}, {"member": "HfF2(NH2) (X = F)", "ωB97M-V": 0.79, "PBE0-D3(BJ)": 0.68, "r²SCAN-D4": 0.59, "B2GP-PLYP-D3(BJ)": 0.82, "CCSD(T)": 0.93}, {"member": "HfCl2(NH2) (X = Cl)", "ωB97M-V": 0.94, "PBE0-D3(BJ)": 0.82, "r²SCAN-D4": 0.74, "B2GP-PLYP-D3(BJ)": 0.98, "CCSD(T)": 1.09}, {"member": "Hf(NH2)(NMe2)2 (X = NMe2, dimethylamido)", "ωB97M-V": 0.17, "PBE0-D3(BJ)": 0.1, "r²SCAN-D4": 0.06, "B2GP-PLYP-D3(BJ)": 0.25}], "agreement": {"margin": 0.05, "all methods": {"on_each_member's_sign": {"agree": 3, "disagree": 0}, "on_each_pair's_order": {"agree": 3, "disagree": 0}}, "PBE0-D3(BJ) against ωB97M-V": {"on_each_member's_sign": {"agree": 3, "disagree": 0}, "on_each_pair's_order": {"agree": 3, "disagree": 0}, "mean_difference": -0.1, "mean_absolute_difference_as_percent_of_the_mean_size": 15.8, "mean_absolute_difference_in_changes_between_members_as_percent_of_their_mean_size": 6.5}, "r²SCAN-D4 against ωB97M-V": {"on_each_member's_sign": {"agree": 3, "disagree": 0}, "on_each_pair's_order": {"agree": 3, "disagree": 0}, "mean_difference": -0.17, "mean_absolute_difference_as_percent_of_the_mean_size": 26.8, "mean_absolute_difference_in_changes_between_members_as_percent_of_their_mean_size": 11.7}, "B2GP-PLYP-D3(BJ) against ωB97M-V": {"on_each_member's_sign": {"agree": 3, "disagree": 0}, "on_each_pair's_order": {"agree": 3, "disagree": 0}, "mean_difference": 0.05, "mean_absolute_difference_as_percent_of_the_mean_size": 7.9, "mean_absolute_difference_in_changes_between_members_as_percent_of_their_mean_size": 6.5}, "CCSD(T) against ωB97M-V": {"on_each_member's_sign": {"agree": 2, "disagree": 0}, "on_each_pair's_order": {"agree": 1, "disagree": 0}, "mean_difference": 0.145, "mean_absolute_difference_as_percent_of_the_mean_size": 16.8, "mean_absolute_difference_in_changes_between_members_as_percent_of_their_mean_size": 6.7}}}, {"quantity": "the peak of the total cross section for ionisation by electrons, in Å²", "methods_and_checks": ["The binary-encounter-Bethe (BEB) model, on PySCF's Hartree–Fock orbitals with its threshold moved to DFT's ionisation energy, or on G₀W₀'s levels from ωB97X-D3(BJ). Both have core potentials beyond Ne. On 1 measured peak cross section of a transition metal's compound, BEB on Hartree–Fock's levels is off by 0.30 Å² (2.0%), but that is too few to judge."], "members": [{"member": "HfCp2(NH2) (X = Cp)", "BEB on Hartree–Fock's levels": 29.4, "BEB on G₀W₀'s levels": 33.6}, {"member": "HfF2(NH2) (X = F)", "BEB on Hartree–Fock's levels": 8.24, "BEB on G₀W₀'s levels": 9.61}, {"member": "HfCl2(NH2) (X = Cl)", "BEB on Hartree–Fock's levels": 12.9, "BEB on G₀W₀'s levels": 14.5}, {"member": "Hf(NH2)(NMe2)2 (X = NMe2, dimethylamido)", "BEB on Hartree–Fock's levels": 23.1, "BEB on G₀W₀'s levels": 26.4}], "agreement": {"BEB on G₀W₀'s levels against BEB on Hartree–Fock's levels": {"on_each_member's_sign": {"agree": 4, "disagree": 0}, "on_each_pair's_order": {"agree": 6, "disagree": 0}, "mean_difference": 2.62, "mean_absolute_difference_as_percent_of_the_mean_size": 14.2, "mean_absolute_difference_in_changes_between_members_as_percent_of_their_mean_size": 13.8}}}, {"quantity": "the mean static electronic polarisability, in Å³", "methods_and_checks": ["ωB97M-V without its VV10 term, in PySCF, with all electrons in x2c-TZVPPall and diffuse functions. The polarisability is the electronic part alone, from the dipole in small static fields. The check that follows covers only the members that are marked as within it. On 16 measured polarisabilities (of hydrides, halides, three metallocenes and OsO4), ωB97M-V is off by a mean of 0.31 Å³ (3.6%), which passes the limit of 6% that was set beforehand, as do its trends."], "members": [{"member": "HfCp2(NH2) (X = Cp)", "ωB97M-V": 22.4}, {"member": "HfF2(NH2) (X = F)", "ωB97M-V": 8.63}, {"member": "HfCl2(NH2) (X = Cl)", "ωB97M-V": 12.4}, {"member": "Hf(NH2)(NMe2)2 (X = NMe2, dimethylamido)", "ωB97M-V": 20.2}]}]}